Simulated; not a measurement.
{"formula": "EuPS3", "space_group": "P2_1/c", "property": "effective masses", "method": {"name": "r²SCAN without spin–orbit coupling or phonons, as the bare bands' conductivity masses, averaged over each edge's carriers at 300 K", "program": "The DFT code and BoltzTraP2 26.3.1", "known_error": "We have no test on magnets or on bands as narrow as its holes', whose masses depend strongly on the functional, and whose real carriers often hop as small polarons."}, "notes": ["A carrier's mass is the harmonic mean over directions.", "The distance to the next band is the least at one k-point, among the states within 0.1 eV of the edge.", "A density-of-states mass is that of one band with both spins which would hold as many carriers.", "Spin–orbit coupling on its heavy atoms can change the masses markedly.", "The moments are held in their order, which a real crystal may have lost at 300 K. Another order, even of nearly the same energy, can halve or double a heavy mass.", "Values are capped at 50 mₑ. A heavier mass is only rough, and the interpolation's noise can make it far too light.", "r²SCAN puts europium's filled 4f states too high, so the holes here may be theirs where a real crystal's aren't.", "Coordinates of k are in the reciprocal axes of the conventional cell.", "The remaining notes are on the crystal's structure and ground state.", "r²SCAN can make the volume of a compound of divalent Eu 5% too small.", "r²SCAN puts europium's filled 4f states too high, so the real gap may be much wider than r²SCAN's.", "r²SCAN can choose the wrong magnetic order, or give one to a crystal that really has none."], "caution": "Some of these results are doubtful; see the notes after them.", "structure": {"cell": {"a": 6.634, "b": 7.555, "c": 11.288, "beta": 124.29}, "sites": [["Eu", "4e", 0.2073, 0.1163, 0.2494], ["P", "4e", 0.132, 0.6071, 0.0661], ["S", "4e", 0.0856, 0.1989, 0.9397], ["S", "4e", 0.2812, 0.6874, 0.9599], ["S", "4e", 0.369, 0.4995, 0.2609]], "relaxed_in": "r²SCAN", "starting_structure": "a measured one from the Crystallography Open Database"}, "values": {"electron_mass_mₑ": 1.2, "electron_masses_by_direction_mₑ": {"at 4° from the normal to the bc plane": 0.62, "at 4° from c": 1.9, "along b": 3.2}, "electron_density_of_states_mass_mₑ": 1.1, "effective_density_of_conduction_states_at_300_K_per_cm3": 2.7e+19, "conduction_bottom_at": "zone-boundary point k = (0.5, 0, 0)", "distance_to_the_next_conduction_band_of_its_spin_eV": 0.08, "distance_to_the_conduction_bottom_of_the_other_spin_eV": 0.11, "hole_mass_mₑ": "over 50", "hole_masses_by_direction_mₑ": {"at 14° from the normal to the ab plane": "over 50", "at 14° from a": "over 50", "along b": "over 50"}, "hole_density_of_states_mass_mₑ": 44, "effective_density_of_valence_states_at_300_K_per_cm3": 7.3e+21, "valence_top_at": "near k = (0.42, 0, −0.68)", "distance_to_the_next_valence_band_of_its_spin_eV": 0.0, "distance_to_the_valence_top_of_the_other_spin_eV": 2.5}, "ground_state": {"method": "r²SCAN", "program": "dft", "energy_above_hull_meV_per_atom": 0, "magnetic_order": "ferromagnetic"}, "notes_on_the_results": {"notes": ["The valence band comes within 0.02 eV of its top at the zone-boundary point k = (0.5, 0, 0) too.", "Holes, whose edge lies at a point near k = (0.42, 0, −0.68): 220 mₑ at 14° from the normal to the ab plane, 270 at 14° from a and 370 along b, with a harmonic mean of 280. Their band comes within 0.02 eV of that edge at the zone-boundary point k = (0.5, 0, 0), where the gap counts as direct. Their density-of-states mass, that of one band with both spins which would hold as many carriers as all their valleys do, is 44.0 mₑ. At the edge's own wavevector, the next band of its spin lies 0.02 eV lower. Among the states within 0.1 eV of the edge, that vertical distance falls to zero. The other spin's edge lies about 2.50 eV lower.", "The gap of these bands, 0.91 eV, is well under HSE06's, 2.75, so their edges may be other states than the real ones, or have other shapes."]}, "run_times": {"this_property": ["r²SCAN single point with band energies, 6 runs (20 atoms, 90 k-points, spin-polarised): from 24 s (bands at 1 k-point) to 90 s (bands at 320 k-points) on 16 vCPUs (AMD EPYC), summing to 5.9 min.", "BoltzTraP2, band interpolation and Boltzmann transport (20 atoms, 35 bands, 526 irreducible k-points): 10 s on 4 vCPUs (AMD EPYC).", "Together these used 95 vCPU-minutes."]}}